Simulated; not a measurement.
{"fragment": "acac", "formula": "C5H7O2", "abbreviations": {"acac": "acetylacetonate, C5H7O2"}, "face": "CoSi₂(110)", "about": "Part of a network of reactions for the thermal atomic layer deposition of CoSi2 on itself. The slab was cut from the crystal at rev-vdW-DF2's lattice (a = 5.349 Å), and is 7.6 Å thick, with its lowest 60% of atoms held and Co and Si outermost. In rev-vdW-DF2 its surface energy is 16% above that of the lowest face that was tried, (111), at chemical potentials midway between those of the film's equilibria with its two neighbouring solids. In rev-vdW-DF2's tests of this slab with Cl, CO and an adatom, a finer k-mesh than the energies' moved an energy of adsorption by up to 0.03 eV (1.8%), a wider cell (where the site was the same) by 0.02 eV (1.3%), and more held layers by 0.03 eV (1.8%), where the percentages are of those energies' mean size.", "method": "Plane-wave PAW DFT. rev-vdW-DF2 made the structures and vibrations, from starts that learned potentials proposed, and r²SCAN+rVV10, optB88-vdW and RPBE are single points on those structures. optB88-vdW is close kin to rev-vdW-DF2, so their agreement shows little, and RPBE has no dispersion, so it binds large fragments too weakly. A star marks what is adsorbed. Each fragment is alone in its cell on a clean face, where a film that grows is crowded and rough. Energies are electronic, with no zero-point energy unless they say so. The slab is Co30Si60, with its lowest 54 atoms held, in a cell of 1.21 nm² by 25 Å, with a dipole correction. Its k-mesh is 2×2 shifted for structures and 3×3 shifted for energies, which are extrapolated from a Gaussian smearing of 0.2 eV. Each energy had a search for lower electronic states. rev-vdW-DF2's also tested for a magnet, and the other methods have spin only where it found one. Free molecules and solids were relaxed in rev-vdW-DF2 too, in cells and meshes of their own, and each method has one cutoff for them and the slab. Atoms count as bonded within 1.22 times the sum of their covalent radii plus 0.1 Å, and hollows of different stacking aren't told apart. Wavenumbers are with the slab held still, so by the reduced mass the stretch of a bond to one of its atoms is too low, by up to about half where that atom is much the lighter.", "search": "The learned potential PET-MAD relaxed 112 starts, which were made by docking it at random sites. It then tried 96 changes to the lowest. Another learned potential relaxed 144 more starts. DFT relaxed 5 of the proposed structures.", "known_errors": ["Against 9 binding energies of H, O and small molecules on Ru, Rh and Ir, derived from measurements, the mean absolute error was 0.33 eV (29% of the mean size) in rev-vdW-DF2, 0.49 (43%) in r²SCAN+rVV10, 0.33 (29%) in optB88-vdW and 0.29 (25%) in RPBE. In rev-vdW-DF2, all of them were too strong. RPBE's error is mostly that of NH₃ and two alkanes, which it binds too weakly or not at all. In rev-vdW-DF2, 7 differences between them of over 0.2 eV (0.61 on average) were 25% off, and 100% had the right sign. So rev-vdW-DF2 missed our pass mark (0.2 eV and 25%, with differences under 50% off and 85% right in sign). Trends between faces are barely tested. No measured case had a halogen, a precursor or a large ligand, or was on Mo or a compound.", "A random 75 early fragments were searched again, about three times as hard and from another seed. In rev-vdW-DF2 that found a state over 0.1 eV lower (3% of a mean formation energy) in 6 of them, by at most 0.8 eV. The larger ones among them had had about 50 to 65 starts on PET-MAD, where later ones have 112."], "first_starts_that_became_something_else_on_PET-MAD": {"CH3CCHC(CH3)O* + O*": 6, "cyclo[C(CH3)(O)C(CH3)(O)CH]*": 1}, "formation_energy_eV": {"reaction": "5 CH4(g) + 2 H2O(g) → acac* + 8.5 H2(g)", "rev-vdW-DF2": 3.56, "r²SCAN+rVV10": 3.98, "optB88-vdW": 3.37, "RPBE": 5.87, "range": "2.50 eV, 60% of their mean size (0.61 eV without RPBE)", "signs": "agree"}, "in_rev-vdW-DF2": {"bonded": "C to 1 Si; O to 1 Si (×2); C to 1 Co (×2)", "bonds_to_the_slab_Å": {"C5–Si(s)": [1.94], "O6–Si(s)": [1.7], "C7–Co(s)": [2.23], "C9–Co(s)": [2.27], "O14–Si(s)": [1.72]}, "own_bonds_Å": {"C1–C5": 1.52, "C5–O6": 1.43, "C5–C7": 1.52, "C7–C9": 1.39, "C9–C10": 1.51, "C9–O14": 1.4}, "bader_charge_e": -2.19, "bader_charges_e": {"C1": 0.03, "C5": -0.07, "O6": -1.29, "C7": -0.12, "C9": 0.42, "C10": 0.04, "O14": -1.31}, "work_function_eV": {"clean": 5.09, "with_it": 4.59}, "d_band_centre_of_the_bonded_atoms_when_clean_eV": -1.17, "largest_move_of_a_slab_atom_Å": 0.41, "poses_and_their_eV_above_it_on_the_structures_mesh": [["C to 1 Si; O to 1 Si (×2); C to 1 Co (×2)", 0.0], ["C to 1 Si (×2); O to 1 Si (×2); C to 1 Co", 0.01], ["C to 1 Co (×2); O to 1 Si (×2); C to 1 Si", 0.02], ["C to 1 Co (×2); O to 1 Si (×2); C to 1 Si", 0.06]], "structure_Å": "C1 0.00 0.00 2.68; H2 0.35 0.99 2.35; H3 -1.09 0.06 2.83; H4 0.49 -0.25 3.64; C5 0.36 -1.05 1.64; O6 1.77 -1.03 1.42; C7 -0.24 -2.40 2.00; H8 -1.15 -2.25 2.60; C9 0.18 -3.72 2.02; C10 -0.40 -4.69 3.02; H11 -1.43 -4.41 3.30; H12 -0.40 -5.72 2.64; H13 0.24 -4.66 3.92; O14 1.40 -4.17 1.49; Si(s) -0.51 -0.95 -0.09; Si(s) 2.37 -0.30 0.01; Co(s) -0.98 -3.33 0.11; Si(s) 0.92 -4.79 -0.05"}, "run_times": ["a search for a fragment's poses with the learned potential PET-MAD (104 atoms): 932 s on 16 vCPUs (Intel Xeon).", "relaxations with a learned potential, and not DFT (104 atoms): 30 s on one shared H100.", "rev-vdW-DF2 relaxation of a slab, 6 runs (90 to 104 atoms): 25 to 369 s each on 16 vCPUs (AMD EPYC, Intel Xeon).", "rev-vdW-DF2 single point on a slab, with a search for lower electronic states, 4 runs (90 to 104 atoms): 59 to 503 s each on 16 vCPUs (AMD EPYC, Intel Xeon).", "r²SCAN+rVV10 single point on a slab, with a search for lower electronic states, 2 runs (90 to 104 atoms): 127 to 132 s each on 16 vCPUs (AMD EPYC).", "optB88-vdW single point on a slab, with a search for lower electronic states, 2 runs (90 to 104 atoms): 154 to 184 s each on 16 vCPUs (Intel Xeon).", "RPBE single point on a slab, with a search for lower electronic states, 2 runs (90 to 104 atoms): 38 to 101 s each on 16 vCPUs (AMD EPYC, Intel Xeon).", "rev-vdW-DF2 force constants of an adsorbate by finite differences in the DFT code, 3 runs (104 atoms): 360 to 649 s each on 16 vCPUs (AMD EPYC, Intel Xeon)."]}